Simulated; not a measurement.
{"formula": "TiPtGa", "space_group": "P6_3/mmc", "property": "surface energy and work function", "of": {"face": "(1 0 -1 0)", "termination": "PtGa, with 2 Ti at 1.26 Å beneath it as cut"}, "method": {"name": "r²SCAN on a slab", "program": "dft", "known_error": "In our r²SCAN tests on four faces of Fe and Ni, work functions were 0.25 to 1.0 eV too low, and Fe's mean surface energy matched measurement; other magnets' are untested."}, "notes": ["Those differ slightly, which adds to the error of any difference between the runs, and can by itself fail a check.", "The slab was started in the crystal's magnetic order, and no other was tried at the face.", "The surface stress is rough: in our test on one face of a metal, it went from 0.8 to 1.9 N/m with the mesh and the thickness.", "The moments are sizes, for each element's outermost atoms, however deep those lie. Each is within a sphere whose radius is about 0.4 of its atom's shortest bond, so a change in that bond at the face changes the value by that alone.", "The slab is bare and stoichiometric. A learned potential (PET-OMat) chose its cut and starting positions, from which r²SCAN relaxed it. A reconstruction may have been missed, and no other thickness was tried.", "The values leave out spin–orbit coupling.", "The remaining notes are on the crystal's structure and ground state.", "A real form can lie above another if it is made at high pressure or temperature. DFT can also misrank two forms, as r²SCAN puts rutile above anatase, and hcp Co above bcc."], "caution": "The crystal's structure or ground state is in some doubt; see the notes after the results.", "structure": {"cell": {"a": 4.365, "c": 5.558}, "sites": [["Ti", "2a", 0, 0, 0], ["Pt", "2c", "1/3", "2/3", 0.25], ["Ga", "2d", "1/3", "2/3", 0.75]], "relaxed_in": "r²SCAN", "starting_structure": "a calculated one from the Materials Project", "slab": {"atoms": 36, "thickness_A": 11.3, "surface_cell": {"a": 4.36, "b": 11.12, "gamma": 90.0}}}, "values": {"surface_energy_J_per_m2": 2.18, "work_function_eV": 5.1, "tensile_surface_stress_averaged_over_directions_N_per_m": 4.6, "outer_atoms_move_out_from_slab_middle_A": {"Pt": -0.08, "Ga": 0.05}, "moment_within_spheres_of_topmost_atoms_μB": {"Ti": 0.45}, "their_moment_within_spheres_in_the_crystal_μB": {"Ti": 0.42}}, "ground_state": {"method": "r²SCAN", "program": "dft", "energy_above_hull_meV_per_atom": 17, "magnetic_order": "antiferromagnetic"}, "notes_on_the_results": {"notes": ["The cut breaks 16.5 Pt–Ga (2.52 Å), 16.5 Ti–Ga (2.87 to 2.89 Å) and 16.5 Ti–Pt (2.87 to 2.89 Å) bonds per nm², for the two new faces together.", "The remaining notes are on the crystal's structure and ground state.", "The crystal lies 17 meV per atom above another structure of this formula, one built by analogy with a form of HfPtGa, in space group P-62c.", "DFT often gives a metal weak moments that the real one lacks, so this one's may not be real.", "In its magnetic order, a distortion shifts atoms by up to 0.02 Å, which is averaged out in the structure that is given."]}, "run_times": {"this_property": ["The learned potential PET-OMat, first guess at the structure, which DFT may not use (12 atoms): 8 s on 4 vCPUs (AMD EPYC).", "The learned potential PET-OMat, screening and relaxations of candidate slabs, 3 runs (at most 96 atoms): from 31 s (1 face) to 4.1 min (12 faces) on 16 vCPUs, summing to 5.2 min.", "r²SCAN relaxation in a fixed cell, 2 runs (spin-polarised, cell with vacuum, 5 steps): 25 s (12 atoms, 81 k-points) and 2.3 min (36 atoms, 36 k-points) on 16 vCPUs (AMD EPYC).", "r²SCAN single point, 8 runs (spin-polarised): from 26 s (12 atoms, 169 k-points, cell with vacuum) to 6.6 min (60 atoms, 39 k-points, cell with vacuum) on 16 vCPUs (AMD EPYC), summing to 20 min.", "r²SCAN relaxation in a fixed cell, 2 runs (spin-polarised, cell with vacuum, 5 steps): 8.4 min (24 atoms, 45 k-points) and 2.2 h (60 atoms, 18 k-points) on 16 vCPUs (AMD EPYC).", "Together these used 45 vCPU-hours.", "These runs were for 4 cuts of its faces together."]}}